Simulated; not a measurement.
{"material": "amorphous SiO₂/largely crystalline HfO₂ with an oxide layer of 75% Gd and 25% Ge", "family": "dipole layers between amorphous silica and largely crystalline hafnia", "design": {"dopant": "Ge", "codopant": "Gd", "share": 75}, "added_cations_1e14_per_cm2": {"Gd": 5.44, "Ge": 1.81}, "method": "Learned potentials made this structure. NEP89 quenched the two films, and PET-MAD relaxed them, and then, with every mass set to 25 u, melted the middle of the stack at 5000 K, held it at 3200 K for 4.5 ps, cooled it to 1400 K in 9 ps and then to 100 K, and relaxed it. r²SCAN in VASP at 420 eV (PAW, Γ point, dipole correction) then relaxed it for up to 12 steps, towards 0.12 eV/Å. Atoms tagged 0 stayed where the potentials put them, and those tagged 2 moved as one body. A threshold shift is the vacuum step of a blank, which is the same stack with a layer of HfO₂, less this stack's. The learned potential is poor for open 4f shells, so it melted Y in place of Gd, and only the DFT relaxation tells the two apart. There Gd is trivalent, with its 4f electrons held in the core, so their levels are left out of the gap. Our DFT code has no PAW file of Eu, Gd or Yb with 4f in the core, so VASP calculated these cells. The undoped ones are our DFT code's.", "check_against_measurements": "This method missed its check: for six elements, differences between mean shifts were 0.32 V off, where 0.25 was allowed and predicting no change gives 0.44. That supports a large change's direction, and not its size. The other quantities are unchecked. Measured with Gd alone, in other stacks: about −0.35 V from a cap of unknown dose, though +0.11 V without the gate's silicon overlayer (Caraveo-Frescas et al., Applied Physics Letters, 2012). No measured shift was compared for Ge.", "limits": "There is no silicon channel, gate metal or fixed charge, and the layer was put at the interface by hand. The potentials have no explicit long-range electrostatics. PET-MAD's energies favour large dipoles more than r²SCAN's do, so it probably exaggerates differences between layers. The slab's free faces can set its gap. The melt's height is fixed by an assumed volume for each oxide, which the added thickness mostly repeats.", "note": "This is one small glass. Its step scatters from glass to glass by 0.6 to 1.2 V, depending on the layer, so only the mean of many is a prediction. A state's shares are of its weight inside VASP's PAW spheres, and another division would give other shares.", "zero_of_the_shifts": "The blank only adds HfO₂ to HfO₂, which should shift nothing, yet its vacuum step lies 0.26 ± 0.05 V from that of the stack with no layer, for an unknown cause. So the zero of these shifts is unsure by about that much, and those from the blank were mostly more negative than the measured ones.", "threshold_shift_of_all_cells_V": {"mean": -0.382, "standard_error": 0.074, "cells": 127, "mean_from_the_stack_with_no_layer": -0.122}, "r2SCAN": {"vacuum_step_hafnia_less_silica_eV": -0.199, "slab_gap_eV": 3.279, "highest_filled_state_shares": {"O": 0.87, "Si": 0.0, "Hf": 0.08, "Gd": 0.05, "Ge": 0.0}, "lowest_empty_state_shares": {"O": 0.41, "Si": 0.1, "Hf": 0.03, "Gd": 0.37, "Ge": 0.1}, "threshold_shift_V": -0.685, "largest_force_left_eV_per_angstrom": 0.23, "dopants": {"Gd": {"effective_coordination_number": 5.05, "oxygen_bond_angstrom": 2.266, "share_of_its_oxygens_on_Si": 0.35, "share_of_its_oxygens_on_Hf": 0.48}, "Ge": {"effective_coordination_number": 3.94, "oxygen_bond_angstrom": 1.752, "share_of_its_oxygens_on_Si": 0.29, "share_of_its_oxygens_on_Hf": 0.29}}, "Si_O_Si_bridges": 43, "oxygens_on_one_Si": 10, "O_O_bonds": 0}, "structure_from_the_learned_potentials": {"cell_angstrom": [10.5, 10.5, 29.0], "elements": "O Si O O O O Si O O O Si O O Si O O Si Si Si O O Si O O O Si Si O Si O O O Si O O Si Si O O Si O Si O Si O O O O Si Si O O Si O O Si O O Si O O O O O O O Si O O O Si O O O Hf O O O O O Hf O O Hf O O Hf O O O Hf O O O Hf O O O Hf O Hf O O O O O O O O O O O Hf O O Hf Hf Hf O O Hf O O Hf Hf Hf Hf Hf Hf Hf O O O Hf Hf Hf O O O O O O Hf O O Gd O O O Ge Gd Gd Gd O O O O Ge O Gd O O Gd O O", "tags": "010010001011001101110100101100110100100110001000000100100001011101101111112212221112112212212112212111222112122222112122222121222111111121111212111111111111111111111", "positions_angstrom": [[7.891, 5.193, 6.244], [9.291, 2.008, 10.436], [6.822, 0.282, 7.973], [1.609, 0.13, 7.924], [1.864, 2.041, 10.132], [0.536, 1.276, 5.802], [8.693, 3.921, 6.908], [8.406, 7.182, 7.945], [0.943, 7.782, 11.754], [0.491, 7.145, 7.837], [8.881, 4.734, 9.988], [7.832, 1.89, 9.757], [2.058, 3.404, 5.294], [9.74, 7.282, 8.883], [9.633, 6.156, 10.046], [7.202, 8.993, 9.762], [4.563, 2.6, 8.182], [2.546, 7.609, 11.53], [7.104, 2.364, 15.681], [7.363, 4.821, 10.55], [5.439, 8.671, 7.677], [10.399, 8.964, 11.26], [3.94, 5.146, 5.155], [1.858, 6.798, 5.564], [2.672, 4.751, 9.555], [4.308, 0.776, 5.854], [6.142, 5.798, 10.927], [2.976, 6.421, 12.56], [6.03, 9.64, 8.827], [7.02, 7.79, 5.771], [6.188, 9.627, 12.101], [4.125, 0.847, 12.131], [7.302, 1.797, 8.239], [10.009, 8.657, 9.701], [4.41, 7.724, 5.409], [0.564, 7.515, 6.241], [7.307, 8.69, 11.345], [9.622, 7.086, 5.613], [4.414, 2.258, 5.105], [2.859, 3.353, 10.371], [9.178, 1.424, 11.894], [1.221, 1.483, 8.726], [6.127, 2.892, 8.28], [3.434, 6.524, 5.891], [5.417, 5.129, 12.249], [3.928, 3.719, 7.228], [5.436, 10.142, 5.496], [4.317, 1.161, 7.445], [8.194, 6.815, 6.364], [3.628, 3.622, 5.639], [8.135, 2.38, 6.956], [1.243, 5.392, 18.484], [0.884, 2.815, 6.223], [3.536, 6.479, 7.501], [0.706, 10.277, 11.616], [1.424, 10.497, 6.302], [8.848, 4.271, 8.468], [2.868, 0.084, 5.566], [5.616, 8.594, 6.06], [9.722, 3.577, 10.722], [0.703, 9.109, 5.983], [6.788, 7.164, 11.503], [2.912, 3.387, 11.956], [4.868, 10.076, 9.875], [10.112, 3.799, 6.134], [4.206, 2.704, 9.742], [3.529, 6.09, 9.102], [1.507, 2.741, 7.739], [5.072, 5.945, 9.706], [8.826, 8.939, 11.976], [4.664, 9.983, 11.505], [2.832, 7.272, 9.963], [0.36, 1.191, 14.297], [3.166, 9.242, 16.372], [10.056, 0.561, 22.366], [8.309, 9.944, 22.079], [10.184, 0.673, 20.252], [6.557, 9.622, 23.891], [8.307, 7.221, 21.887], [8.304, 1.971, 21.879], [9.74, 4.525, 18.74], [4.298, 4.508, 14.411], [3.03, 6.279, 16.693], [4.806, 8.475, 23.468], [9.959, 5.987, 20.251], [4.518, 8.802, 18.529], [1.305, 8.477, 23.471], [1.305, 4.698, 22.081], [4.66, 0.911, 18.209], [4.805, 9.946, 22.076], [8.305, 3.222, 23.465], [6.512, 1.162, 20.133], [8.306, 4.696, 22.079], [1.419, 0.884, 17.867], [8.274, 7.32, 19.818], [3.057, 1.93, 23.835], [3.06, 7.181, 23.844], [8.248, 6.066, 18.217], [6.556, 5.81, 22.37], [2.998, 0.851, 20.22], [1.08, 7.237, 19.579], [2.905, 3.477, 16.894], [4.804, 4.697, 22.08], [6.552, 7.182, 23.839], [6.555, 1.93, 23.833], [3.182, 6.347, 19.994], [2.784, 3.349, 19.619], [4.802, 7.222, 21.884], [5.164, 6.293, 17.987], [4.804, 1.971, 21.879], [10.052, 1.929, 23.838], [1.305, 9.946, 22.078], [3.055, 0.561, 22.364], [1.302, 7.224, 21.889], [7.844, 3.577, 18.989], [8.512, 1.822, 19.726], [8.307, 8.474, 23.47], [3.312, 4.93, 18.319], [3.054, 9.623, 23.891], [1.302, 1.974, 21.881], [4.804, 3.222, 23.465], [10.057, 9.621, 23.895], [10.053, 7.179, 23.847], [4.519, 7.822, 16.462], [10.055, 5.812, 22.373], [1.165, 2.113, 19.735], [1.304, 3.224, 23.467], [6.558, 0.559, 22.363], [3.054, 5.812, 22.372], [6.39, 10.212, 17.981], [1.902, 9.011, 19.264], [10.149, 3.329, 20.39], [6.781, 8.623, 19.559], [6.653, 4.808, 17.97], [5.06, 7.379, 19.794], [4.593, 2.129, 19.782], [6.555, 4.37, 23.893], [6.552, 6.046, 20.27], [8.333, 0.243, 18.374], [10.124, 2.482, 18.232], [5.086, 3.861, 18.837], [10.055, 4.369, 23.895], [3.028, 10.191, 18.123], [3.054, 4.37, 23.895], [6.583, 1.132, 16.543], [0.259, 2.603, 16.13], [6.266, 8.817, 16.608], [9.964, 4.584, 16.722], [3.527, 8.871, 11.868], [4.396, 6.009, 13.487], [1.797, 1.358, 12.67], [4.919, 2.735, 12.982], [10.325, 9.83, 18.356], [8.728, 2.173, 15.525], [9.876, 8.47, 19.948], [6.699, 2.124, 14.082], [0.288, 7.743, 17.626], [2.932, 3.646, 15.168], [10.188, 1.338, 9.239], [0.885, 6.123, 16.339], [6.688, 3.834, 16.252], [3.258, 2.127, 14.346], [8.82, 0.809, 13.804], [4.943, 7.228, 14.531], [1.359, 4.289, 14.85]]}, "structure_after_r2SCAN": {"cell_angstrom": [10.5, 10.5, 29.0], "elements": "O Si O O O O Si O O O Si O O Si O O Si Si Si O O Si O O O Si Si O Si O O O Si O O Si Si O O Si O Si O Si O O O O Si Si O O Si O O Si O O Si O O O O O O O Si O O O Si O O O Hf O O O O O Hf O O Hf O O Hf O O O Hf O O O Hf O O O Hf O Hf O O O O O O O O O O O Hf O O Hf Hf Hf O O Hf O O Hf Hf Hf Hf Hf Hf Hf O O O Hf Hf Hf O O O O O O Hf O O Gd O O O Ge Gd Gd Gd O O O O Ge O Gd O O Gd O O", "tags": "010010001011001101110100101100110100100110001000000100100001011101101111112212221112112212212112212111222112122222112122222121222111111121111212111111111111111111111", "positions_angstrom": [[7.891, 5.193, 6.244], [9.31, 2.017, 10.428], [6.822, 0.282, 7.973], [1.609, 0.13, 7.924], [1.848, 2.055, 10.119], [0.536, 1.276, 5.802], [8.693, 3.921, 6.908], [8.406, 7.182, 7.945], [0.889, 7.764, 11.786], [0.491, 7.145, 7.837], [8.851, 4.747, 9.985], [7.836, 1.864, 9.769], [2.058, 3.404, 5.294], [9.74, 7.282, 8.883], [9.62, 6.162, 10.046], [7.197, 8.972, 9.752], [4.563, 2.6, 8.182], [2.486, 7.539, 11.51], [6.991, 1.946, 15.692], [7.322, 4.839, 10.499], [5.439, 8.671, 7.677], [10.406, 8.961, 11.217], [3.94, 5.146, 5.155], [1.858, 6.798, 5.564], [2.689, 4.733, 9.535], [4.308, 0.776, 5.854], [6.108, 5.795, 10.945], [2.874, 6.283, 12.464], [6.03, 9.64, 8.827], [7.02, 7.79, 5.771], [6.169, 9.613, 12.077], [4.012, 0.745, 12.075], [7.302, 1.797, 8.239], [9.976, 8.661, 9.675], [4.41, 7.724, 5.409], [0.564, 7.515, 6.241], [7.29, 8.669, 11.335], [9.622, 7.086, 5.613], [4.414, 2.258, 5.105], [2.858, 3.347, 10.377], [9.351, 1.421, 11.886], [1.221, 1.483, 8.726], [6.127, 2.892, 8.28], [3.434, 6.524, 5.891], [5.388, 5.073, 12.231], [3.928, 3.719, 7.228], [5.436, 10.142, 5.496], [4.317, 1.161, 7.445], [8.194, 6.815, 6.364], [3.628, 3.622, 5.639], [8.135, 2.38, 6.956], [1.039, 4.986, 18.41], [0.884, 2.815, 6.223], [3.536, 6.479, 7.501], [0.782, 10.25, 11.414], [1.424, 10.497, 6.302], [8.848, 4.271, 8.468], [2.868, 0.084, 5.566], [5.616, 8.594, 6.06], [9.682, 3.596, 10.728], [0.703, 9.109, 5.983], [6.802, 7.142, 11.528], [2.901, 3.38, 11.953], [4.855, 10.041, 9.861], [10.112, 3.799, 6.134], [4.198, 2.687, 9.736], [3.497, 6.101, 9.102], [1.507, 2.741, 7.739], [5.031, 6.023, 9.737], [8.818, 8.963, 11.953], [4.617, 9.904, 11.486], [2.702, 7.254, 9.917], [0.244, 0.799, 14.244], [2.927, 8.825, 16.356], [9.837, 0.072, 22.264], [8.09, 9.455, 21.977], [9.96, 0.218, 20.169], [6.338, 9.133, 23.789], [8.088, 6.732, 21.785], [8.085, 1.482, 21.777], [9.532, 4.068, 18.656], [4.147, 4.329, 14.364], [2.847, 5.837, 16.585], [4.586, 7.986, 23.366], [9.737, 5.52, 20.165], [4.279, 8.379, 18.52], [1.086, 7.988, 23.37], [1.086, 4.209, 21.979], [4.419, 0.494, 18.126], [4.586, 9.456, 21.974], [8.086, 2.733, 23.363], [6.274, 0.697, 20.022], [8.087, 4.207, 21.977], [1.218, 0.467, 17.798], [8.077, 6.864, 19.743], [2.838, 1.44, 23.733], [2.841, 6.692, 23.742], [8.058, 5.599, 18.145], [6.337, 5.321, 22.268], [2.78, 0.387, 20.13], [0.85, 6.786, 19.524], [2.595, 3.13, 16.784], [4.584, 4.208, 21.978], [6.333, 6.693, 23.737], [6.336, 1.441, 23.731], [2.974, 5.894, 19.913], [2.546, 2.886, 19.492], [4.583, 6.733, 21.782], [4.941, 5.868, 17.924], [4.584, 1.482, 21.777], [9.833, 1.439, 23.736], [1.086, 9.457, 21.976], [2.836, 0.072, 22.262], [1.083, 6.735, 21.787], [7.636, 3.129, 18.927], [8.294, 1.377, 19.651], [8.088, 7.985, 23.368], [3.08, 4.513, 18.268], [2.835, 9.134, 23.79], [1.083, 1.484, 21.78], [4.585, 2.733, 23.363], [9.838, 9.132, 23.793], [9.834, 6.69, 23.745], [4.302, 7.441, 16.456], [9.836, 5.323, 22.271], [0.934, 1.652, 19.682], [1.085, 2.735, 23.365], [6.338, 0.07, 22.262], [2.835, 5.323, 22.27], [6.162, 9.817, 17.95], [1.652, 8.544, 19.179], [9.943, 2.886, 20.318], [6.568, 8.14, 19.489], [6.439, 4.39, 17.973], [4.867, 6.928, 19.721], [4.361, 1.687, 19.696], [6.336, 3.881, 23.791], [6.346, 5.563, 20.161], [8.089, -0.203, 18.328], [9.887, 2.012, 18.192], [4.844, 3.418, 18.76], [9.836, 3.88, 23.793], [2.808, 9.75, 18.113], [2.834, 3.881, 23.793], [6.375, 0.722, 16.502], [0.218, 2.12, 16.135], [6.038, 8.397, 16.617], [9.843, 4.104, 16.663], [3.578, 8.708, 11.829], [4.255, 5.832, 13.438], [1.625, 1.367, 12.654], [4.882, 2.565, 12.978], [10.086, 9.374, 18.241], [8.609, 1.678, 15.571], [9.666, 8.012, 19.895], [6.639, 1.803, 14.058], [0.015, 7.282, 17.555], [2.769, 3.419, 15.075], [10.17, 1.385, 9.182], [0.662, 5.73, 16.214], [6.568, 3.422, 16.251], [3.214, 1.908, 14.284], [8.684, 0.538, 13.681], [4.776, 7.04, 14.5], [1.17, 3.872, 14.601]]}, "run_times": ["melt and quench of 2 cells with the learned potential PET-MAD, 64 runs (165 atoms): 3,140 to 6,475 s each on 4 vCPUs (AMD EPYC, Intel Xeon).", "r²SCAN relaxation in VASP, 128 runs (165 atoms): 1,196 to 7,557 s each on 16 vCPUs (AMD EPYC, Intel Xeon).", "HSE06 single point in VASP, 4 runs (165 atoms): 1,632 to 2,377 s each on 16 vCPUs (AMD EPYC)."]}